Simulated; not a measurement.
{"formula": "Ba3Tc2O7", "space_group": "I4/mmm", "property": "Bader charges", "method": {"name": "r²SCAN, with Bader's analysis of the density", "program": "our DFT code", "known_error": "In our tests on over 100 crystals, our DFT code's and VASP's mean charges of an element differed by 0.01 e in the median, and by about 0.3 e at most, in perchlorates, where our DFT code's match a calculation with all the electrons."}, "notes": ["Sites are numbered by element in the order of the structure's list, and are given only where an element's atoms differ by 0.05 e or more.", "A Bader charge is not an oxidation state: in a salt it's usually smaller, and in an alloy it also counts how the atoms share the space.", "Our own script averages the atoms' charges, and gives any maximum of the density on a bond between two like atoms of a non-metal or metalloid to those atoms.", "The remaining notes are on the crystal's structure and ground state.", "r²SCAN can choose the wrong magnetic order, or give one to a crystal that really has none."], "caution": "The crystal's structure or ground state is in some doubt; see the notes after the results.", "values": {"mean_charges_e": {"Ba": 1.56, "Tc": 2.06, "O": -1.26}, "charges_of_unlike_sites_e": {"O1": -1.25, "O2": -1.31, "O3": -1.23}, "mean_basin_volumes_Å3": {"Ba": 22.1, "Tc": 10.3, "O": 12.5}}, "structure": {"cell": {"a": 4.03, "c": 21.485}, "sites": [["Ba", "2a", 0, 0, 0], ["Ba", "4e", 0, 0, 0.1844], ["Tc", "4e", 0, 0, 0.4046], ["O", "2b", 0, 0, 0.5], ["O", "4e", 0, 0, 0.3106], ["O", "8g", 0, 0.5, 0.0954]], "relaxed_in": "r²SCAN", "starting_structure": "a calculated one from the Alexandria database"}, "ground_state": {"method": "r²SCAN", "program": "our DFT code", "energy_above_hull_meV_per_atom": 0, "magnetic_order": "antiferromagnetic"}, "notes_on_the_results": {"notes": ["The remaining notes are on the crystal's structure and ground state.", "Without a U, the gap in r²SCAN of a compound with moments on an open d shell can be several times too narrow."]}, "run_times": {"this_property": ["Our DFT code, r²SCAN single point with Bader charges (24 atoms, 128 k-points, spin-polarised): 68 s on 16 vCPUs (Intel Xeon)."]}}